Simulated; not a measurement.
{"formula": "Ba3FeGe5O14", "space_group": "C2", "property": "phonon spectrum", "method": {"name": "harmonic phonons by finite displacements in r²SCAN+U", "program": "Our DFT code for the forces and phonopy 4.13 for the interpolation, with our own scripts for the force constants and sums", "known_error": "In our tests of r²SCAN, 11 of 136 crystals with a measured structure had an imaginary mode, and in 7 crystals whose lowest mode was at 20i to 73i cm⁻¹, VASP's lay within 9 cm⁻¹ of it."}, "notes": ["The force constants are from frozen waves at 6 distinct wavevectors, on a superlattice that is at least 10 Å across.", "The LO–TO splitting is from Born charges and ε∞ found by perturbation theory in our DFT code with PBEsol+U, on the crystal as relaxed in PBEsol+U, with a U of 3.5 eV on Fe, so the longitudinal modes and the highest frequency are less sure than the rest.", "The optical frequencies at Γ are without the shift of the longitudinal modes.", "The zone's boundary is listed only where a wave doubles the cell.", "The dispersion's lines are in the reciprocal axes of the conventional cell, and run from Γ up to the wave that doubles the primitive cell. A point with * is interpolated, which is least sure for the lowest branches, and can make a real mode imaginary. At ζ = 0 the longitudinal modes have their shift for that direction. A mode with * that lies below the lowest calculated one may be the interpolation's own error.", "A negative frequency is an imaginary one.", "Wavevectors q are in the reciprocal axes of the conventional cell.", "The remaining notes are on the crystal's structure and ground state.", "The crystal's structure is within 0.1 Å of space group P321.", "In our tests on oxides, the gap in r²SCAN with a U missed measured ones by 0.5 eV on average, and was about as often too wide as too narrow.", "r²SCAN+U can choose the wrong magnetic order, or give one to a crystal that really has none.", "With a U, an order of the d orbitals can distort a crystal far more than it really does."], "caution": "Some of these results are doubtful; see the notes after them.", "values": {"has_imaginary_modes": true, "most_imaginary_frequency_cm-1": -115, "most_imaginary_at": "q = (1/2, 1/2, 0)", "highest_frequency_cm-1": 878, "optical_frequencies_at_gamma_cm-1": [-112, 72, 81, 83, 92, 94, 95, 99, 100, 111, 115, 115, 126, 151, 154, 164, 165, 175, 180, 191, 193, 201, 203, 227, 233, 235, 238, 240, 242, 243, 263, 264, 267, 284, 296, 297, 299, 317, 320, 325, 359, 363, 395, 418, 420, 448, 488, 488, 496, 496, 515, 527, 700, 705, 707, 711, 775, 796, 800, 802, 808, 811, 813, 814, 820, 829], "highest_longitudinal_frequency_at_gamma_cm-1": 871, "frequencies_at_zone_boundary_cm-1": {"q = (1/2, 1/2, 0)": [-115, 45, 52, 56, 70, 75, 82, 83, 89, 97, 104, 108, 115, 119, 123, 129, 136, 144, 163, 173, 176, 184, 190, 196, 202, 209, 211, 223, 231, 244, 246, 252, 254, 257, 267, 274, 279, 289, 290, 311, 321, 329, 352, 364, 396, 397, 420, 436, 448, 489, 492, 493, 497, 518, 521, 701, 707, 709, 764, 783, 793, 803, 807, 808, 811, 815, 821, 823, 830], "q = (1, 0, 0)": [-110, 47, 53, 54, 68, 70, 77, 81, 92, 97, 100, 108, 116, 119, 124, 130, 143, 146, 155, 176, 179, 182, 184, 191, 204, 210, 214, 222, 228, 242, 246, 249, 253, 258, 266, 271, 286, 287, 299, 303, 318, 329, 360, 362, 396, 401, 421, 429, 448, 488, 490, 494, 498, 517, 521, 705, 708, 710, 763, 784, 795, 802, 807, 808, 810, 812, 820, 824, 827], "q = (0, 0, 1/2)": [-54, 75, 77, 81, 83, 85, 88, 88, 90, 92, 104, 108, 118, 120, 126, 127, 159, 160, 165, 166, 169, 170, 176, 182, 192, 202, 211, 220, 222, 237, 240, 246, 251, 256, 258, 275, 283, 291, 298, 301, 328, 330, 331, 361, 367, 404, 408, 413, 417, 487, 489, 496, 497, 520, 560, 696, 708, 710, 713, 754, 796, 798, 802, 817, 820, 821, 824, 826, 878], "q = (1/2, 1/2, 1/2)": [16, 67, 72, 73, 80, 83, 83, 87, 90, 91, 95, 103, 112, 120, 134, 139, 145, 150, 166, 168, 175, 178, 181, 190, 195, 196, 202, 205, 222, 233, 239, 249, 262, 267, 273, 278, 282, 288, 297, 311, 325, 329, 350, 352, 372, 394, 398, 416, 422, 485, 490, 494, 500, 533, 545, 699, 707, 711, 715, 770, 779, 803, 806, 812, 819, 820, 830, 840, 857], "q = (1, 0, 1/2)": [27, 68, 71, 72, 80, 81, 84, 89, 89, 91, 96, 99, 109, 124, 135, 135, 152, 152, 168, 170, 172, 177, 178, 190, 192, 195, 201, 204, 218, 229, 241, 255, 255, 269, 270, 278, 281, 286, 299, 316, 323, 328, 353, 354, 371, 392, 400, 415, 422, 484, 491, 493, 501, 533, 545, 704, 707, 708, 712, 774, 776, 801, 807, 814, 817, 821, 830, 839, 857]}, "dispersion_cm-1": {"(ζ, 0, 0)": {"ζ = 0": [-108, 0, 0, 0, 72, 82, 83, 92, 94, 95, 99, 100, 113, 115, 117, 126, 151, 154, 165, 168, 175, 180, 193, 196, 201, 206, 227, 234, 235, 240, 240, 243, 249, 264, 265, 267, 293, 296, 298, 299, 320, 325, 358, 363, 391, 396, 420, 426, 448, 488, 489, 496, 497, 515, 527, 705, 705, 711, 770, 775, 797, 800, 802, 809, 811, 813, 820, 821, 829], "ζ = 1/2*": [-109, 29, 31, 50, 71, 75, 78, 86, 92, 95, 98, 103, 107, 118, 125, 131, 147, 151, 162, 169, 173, 184, 194, 195, 200, 213, 214, 223, 228, 243, 244, 246, 253, 261, 267, 272, 283, 293, 298, 306, 320, 324, 360, 362, 393, 398, 421, 427, 448, 488, 490, 495, 498, 515, 525, 705, 707, 711, 766, 779, 798, 800, 803, 810, 811, 814, 817, 825, 827], "ζ = 1": [-110, 47, 53, 54, 68, 70, 77, 81, 92, 97, 100, 108, 116, 119, 124, 130, 143, 146, 155, 176, 179, 182, 184, 191, 204, 210, 214, 222, 228, 242, 246, 249, 253, 258, 266, 271, 286, 287, 299, 303, 318, 329, 360, 362, 396, 401, 421, 429, 448, 488, 490, 494, 498, 517, 521, 705, 708, 710, 763, 784, 795, 802, 807, 808, 810, 812, 820, 824, 827]}, "(0, ζ, 0)": {"ζ = 0": [-112, 0, 0, 0, 72, 81, 84, 92, 94, 98, 99, 103, 111, 115, 117, 126, 152, 154, 164, 170, 175, 180, 191, 199, 201, 203, 228, 233, 235, 238, 242, 243, 253, 263, 264, 269, 284, 296, 297, 310, 317, 320, 359, 362, 395, 396, 418, 432, 448, 488, 490, 496, 497, 515, 527, 700, 705, 707, 769, 776, 796, 800, 802, 810, 811, 813, 814, 829, 832], "ζ = 5/12*": [-116, 37, 45, 63, 69, 76, 82, 84, 92, 96, 98, 105, 112, 120, 123, 135, 135, 145, 159, 170, 182, 186, 189, 199, 200, 206, 214, 225, 235, 237, 248, 250, 257, 259, 268, 272, 277, 287, 299, 305, 318, 328, 360, 360, 395, 396, 422, 434, 448, 490, 490, 493, 497, 517, 523, 701, 708, 708, 765, 783, 792, 803, 807, 810, 811, 813, 817, 825, 832], "ζ = 1/2*": [-115, 41, 46, 56, 70, 79, 83, 85, 93, 95, 100, 107, 115, 120, 122, 133, 136, 141, 161, 171, 177, 185, 185, 199, 202, 206, 215, 228, 235, 236, 247, 253, 257, 260, 266, 272, 275, 284, 301, 308, 318, 326, 359, 361, 395, 398, 423, 433, 448, 490, 490, 493, 497, 518, 521, 701, 708, 708, 764, 784, 791, 803, 807, 810, 811, 815, 818, 824, 831], "ζ = 1": [-110, 47, 53, 54, 68, 70, 77, 81, 92, 97, 100, 108, 116, 119, 124, 130, 143, 146, 155, 176, 179, 182, 184, 191, 204, 210, 214, 222, 228, 242, 246, 249, 253, 258, 266, 271, 286, 287, 299, 303, 318, 329, 360, 362, 396, 401, 421, 429, 448, 488, 490, 494, 498, 517, 521, 705, 708, 710, 763, 784, 795, 802, 807, 808, 810, 812, 820, 824, 827]}, "(0, 0, ζ)": {"ζ = 0": [-112, 0, 0, 0, 73, 81, 83, 94, 95, 99, 100, 111, 112, 115, 116, 127, 151, 154, 164, 165, 175, 180, 191, 193, 203, 223, 227, 234, 235, 238, 240, 242, 243, 263, 267, 283, 284, 296, 297, 299, 317, 320, 325, 359, 363, 396, 418, 420, 448, 488, 488, 496, 496, 515, 557, 700, 705, 707, 711, 775, 797, 802, 808, 809, 811, 813, 821, 829, 871], "ζ = 1/4*": [-78, 45, 54, 71, 84, 86, 89, 90, 91, 93, 102, 108, 111, 117, 121, 123, 142, 154, 156, 164, 176, 178, 185, 192, 201, 215, 224, 226, 227, 234, 237, 246, 259, 261, 262, 269, 280, 294, 297, 300, 321, 327, 330, 361, 364, 398, 406, 421, 437, 483, 492, 496, 497, 518, 559, 695, 707, 708, 716, 762, 793, 800, 806, 812, 815, 819, 825, 828, 874], "ζ = 1/2": [-54, 75, 77, 81, 83, 85, 88, 88, 90, 92, 104, 108, 118, 120, 126, 127, 159, 160, 165, 166, 169, 170, 176, 182, 192, 202, 211, 220, 222, 237, 240, 246, 251, 256, 258, 275, 283, 291, 298, 301, 328, 330, 331, 361, 367, 404, 408, 413, 417, 487, 489, 496, 497, 520, 560, 696, 708, 710, 713, 754, 796, 798, 802, 817, 820, 821, 824, 826, 878]}}, "density_of_states": {"bin_width_cm-1": 50, "percent_of_modes": [1, 13, 10, 10, 10, 10, 5, 5, 5, 5, 3, 0, 0, 1, 5, 4, 10, 1], "percent_imaginary": 1.4}, "mean_frequency_cm-1": null, "zero_point_energy_meV_per_atom": null, "vibrational_entropy_J_per_K_mol_atoms": null, "isochoric_heat_capacity_J_per_K_mol_atoms": null}, "structure": {"cell": {"a": 14.753, "b": 8.487, "c": 5.372, "beta": 90.23}, "sites": [["Ba", "2a", 0, 0, 0], ["Ba", "4c", 0.2061, 0.3806, 0.9998], ["Fe", "2a", 0, 0.5851, 0], ["Ge", "2b", 0, 0.3392, 0.5], ["Ge", "4c", 0.1251, 0.7109, 0.4986], ["Ge", "4c", 0.1664, 0.0871, 0.5052], ["O", "4c", 0.0558, 0.7566, 0.2519], ["O", "4c", 0.0578, 0.4178, 0.2527], ["O", "4c", 0.0797, 0.2006, 0.6489], ["O", "4c", 0.1141, 0.5817, 0.7412], ["O", "4c", 0.153, 0.8996, 0.6492], ["O", "4c", 0.1665, 0.0866, 0.1884], ["O", "4c", 0.2336, 0.661, 0.3494]], "relaxed_in": "r²SCAN+U (U = 2.5 eV on Fe)", "starting_structure": "a calculated one from the Materials Project"}, "ground_state": {"method": "r²SCAN+U", "program": "our DFT code", "energy_above_hull_meV_per_atom": 11, "magnetic_order": "ferromagnetic", "kind_of_order_is_decided_in_this_method": false}, "notes_on_the_results": {"notes": ["There are imaginary modes at 4 of the 6 wavevectors that were calculated. The lowest calculated mode is 115i cm⁻¹ at q = (1/2, 1/2, 0). It has 60% of its kinetic energy on O, 22% on Fe and 12% on Ge. O moves furthest. So the crystal would distort at 0 K, unless zero-point motion prevents it. Heat can make such a structure stable, which harmonic phonons can't show.", "The sums over the modes don't count as values, since they need every mode to be real. With every imaginary mode, which is 1.4% of all, taken as a real one of the same size, the sums over the zone give a mean frequency of 351 cm⁻¹, a zero-point energy of 65.3 meV per atom, and at 298 K an entropy of 22.5 and a heat capacity of 19.1 J/(K·mol of atoms). The lowest gap in the spectrum runs from 448 to 483 cm⁻¹.", "The forces are those of its calculated ferromagnetic order at 0 K.", "Its d or f orbitals are ordered, and how its modes split depends on which of their states the search found.", "The remaining notes are on the crystal's structure and ground state.", "The crystal's relaxation began in space group P321 with 23 atoms in the primitive cell, and didn't keep that symmetry.", "The magnetic order is undecided, since the lowest states are too close to rank with confidence.", "The gap depends on the order: in r²SCAN+U and on the same k-points, another state, with opposed spins and no net moment, has a gap that is 0.07 eV wider."]}, "run_times": {"this_property": ["Our DFT code, r²SCAN+U single point, 317 runs (spin-polarised): from 33 s (23 atoms, 72 k-points) to 5.0 min (46 atoms, 36 k-points) on 16 vCPUs, summing to 12 h.", "Our DFT code, PBEsol+U single point, 4 runs (23 atoms, spin-polarised): from 13 s (18 k-points, light settings) to 31 s (32 k-points) on 4 vCPUs (AMD EPYC), summing to 84 s.", "Our DFT code, PBEsol+U search for the lowest filling of the orbitals, 2 runs (23 atoms, 9 k-points, spin-polarised, light settings): 15 to 37 s each on 4 vCPUs (AMD EPYC).", "Our DFT code, PBEsol+U relaxation, 2 runs (23 atoms, spin-polarised): 26 s (120 k-points, 2 steps) and 28 s (32 k-points, 8 steps) on 16 vCPUs (AMD EPYC).", "Our DFT code, PBEsol+U single point with band energies, 2 runs (23 atoms, 120 k-points, spin-polarised): 25 s (bands at 5 k-points) and 43 s (bands at 76 k-points) on 16 vCPUs (AMD EPYC).", "Our DFT code, PBEsol+U DFPT permittivity and Born charges with their ground state (23 atoms, 75 k-points, 144-point k-mesh for the field's response in a reduced basis, spin-polarised): 9.3 min on 16 vCPUs (AMD EPYC).", "phonopy, phonon spectrum and thermal properties from given force constants (23 atoms): 12 s on 4 vCPUs (AMD EPYC).", "phonopy, phonon density of states from given force constants (23 atoms): 5 s on 4 vCPUs (AMD EPYC).", "phonopy, phonon dispersion from given force constants (23 atoms): 2 s on 4 vCPUs (AMD EPYC).", "Together these used 201 vCPU-hours."]}}